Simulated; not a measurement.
{"formula": "CuAgZn", "space_group": "C2/m", "property": "plasma frequency and Fermi velocity", "method": {"name": "r²SCAN", "program": "The DFT code and BoltzTraP2 26.3.1", "known_error": "In our tests on 28 metals, its plasma frequencies missed the measured ones by 13% in the median and were mostly too high, most of all in the magnets Fe and FeSn, at 1.7 and 2.6 times the measured."}, "notes": ["BoltzTraP2 interpolated the bands from 1829 irreducible k-points. The sums over the Fermi surface are at 300 K, without spin–orbit coupling. The plasma frequency is Drude's, unscreened. All electrons are taken to have one mean free path λ, which isn't calculated. Correlations that make electrons heavier are left out."], "values": {"plasma_frequency_eV": 8.8, "rms_fermi_velocity_1e5_m_per_s": 12.7, "resistivity_times_mean_free_path_1e-16_ohm_m2": 8.29, "lowest_plasma_frequency_eV": 8.57, "highest_plasma_frequency_eV": 8.92, "resistivity_times_mean_free_path_along_best_axis_1e-16_ohm_m2": 7.98, "resistivity_times_mean_free_path_along_worst_axis_1e-16_ohm_m2": 8.66}, "structure": {"cell": {"a": 8.691, "b": 3.75, "c": 5.543, "beta": 109.55}, "sites": [["Cu", "4i", 0.1584, 0, 0.075], ["Ag", "4i", 0.169, 0, 0.5965], ["Zn", "4i", 0.4925, 0, 0.2294]], "relaxed_in": "r²SCAN", "starting_structure": "a calculated one from the Alexandria database"}, "ground_state": {"method": "r²SCAN", "program": "dft", "energy_above_hull_meV_per_atom": 73, "magnetic_order": "none"}, "notes_on_the_results": {"notes": ["The plasma frequency is 8.92 eV at 2° from the normal to the bc plane, 8.90 along b and 8.57 at 2° from c, with a root mean square of 8.80. On their own k-mesh, these sums have 0.26 states per eV and atom at the Fermi level.", "The resistivity times λ is 7.98 × 10⁻¹⁶ Ω m² at 9° from a, 8.26 along b and 8.66 at 9° from the normal to the ab plane, with a harmonic mean of 8.29."]}, "run_times": {"this_property": ["r²SCAN single point with band energies (6 atoms, 525 k-points, bands at 262 k-points): 16 s on 4 vCPUs (AMD EPYC).", "r²SCAN single point with band energies, 5 runs (6 atoms, 525 k-points): from 8 s (bands at 320 k-points) to 16 s (bands at 915 k-points) on 16 vCPUs, summing to 64 s.", "BoltzTraP2, band interpolation and Boltzmann transport, 3 runs (6 atoms, 4 bands): from 9 s (262 irreducible k-points) to 21 s (1,829 irreducible k-points) on 4 vCPUs (AMD EPYC), summing to 39 s.", "Together these used 21 vCPU-minutes."]}}